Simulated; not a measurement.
{"formula": "CuZnP4O12", "space_group": "C2/c", "property": "magnetic ground state among collinear orders", "method": {"name": "r²SCAN+U (U = 3 eV on Cu)", "program": "dft", "known_error": "It can choose the wrong order, or give one to a crystal that really has none, and on three antiferromagnets of divalent Cu in our tests, r²SCAN with a U made the strongest coupling 1.3 to 1.9 times the measured one. Its competing phases and elements may have used one too. Put on one zero, their energies agreed within 0.13 meV per atom in nine of ten, but about one magnetic run in fifty ended in another state."}, "notes": ["The moments are spins alone, and a site's is that within a sphere whose radius is about 0.4 of its atom's shortest bond.", "A label such as O5 counts that element's sites, in the structure's order.", "In our tests on ten oxides and oxychlorides of divalent Cu, the gap in r²SCAN with a U missed measured ones by 0.4 eV on average, and was from 1.0 too narrow to 0.4 too wide."], "caution": "Some of these results are doubtful; see the notes after them.", "values": {"magnetic_order": "antiferromagnetic", "kind_of_order_is_decided_in_this_method": true, "net_moment_μB_per_formula_unit": 0.0, "site_moments_μB": {"Cu": [0.8, -0.8], "O5": [0.04, -0.04]}, "list_of_orders": [{"order": "the ground state's order (spins opposed in all of the Cu–Cu pairs at 5.65 Å, all at 6.34 Å and none at 7.34 Å)", "energy_meV_per_magnetic_atom": -5.7}, {"order": "spins opposed in none of the Cu–Cu pairs at 5.65 Å, all at 6.34 Å and all at 7.34 Å", "energy_meV_per_magnetic_atom": -5.7}, {"order": "spins opposed in half of the Cu–Cu pairs at 5.65 Å, half at 6.34 Å and all at 7.34 Å", "energy_meV_per_magnetic_atom": -2.9}, {"order": "spins opposed in half of the Cu–Cu pairs at 5.65 Å, half at 6.34 Å and none at 7.34 Å", "energy_meV_per_magnetic_atom": -2.9}, {"order": "parallel spins", "energy_meV_per_magnetic_atom": 0}]}, "structure": {"cell": {"a": 12.178, "b": 8.193, "c": 9.668, "beta": 118.99}, "sites": [["Cu", "4c", 0.25, 0.25, 0], ["Zn", "4e", 0, 0.5557, 0.25], ["P", "8f", 0.0091, 0.2372, 0.4742], ["P", "8f", 0.1956, 0.0014, 0.6949], ["O", "8f", 0.0398, 0.3825, 0.4107], ["O", "8f", 0.0386, 0.2549, 0.9096], ["O", "8f", 0.088, 0.1253, 0.1701], ["O", "8f", 0.1313, 0.1234, 0.549], ["O", "8f", 0.205, 0.4136, 0.8278], ["O", "8f", 0.2384, 0.0817, 0.8488]], "relaxed_in": "r²SCAN+U (U = 3 eV on Cu)", "starting_structure": "a calculated one from the Materials Project"}, "ground_state": {"method": "r²SCAN+U", "program": "dft", "energy_above_hull_meV_per_atom": 7}, "notes_on_the_results": {"notes": ["By their coarse meshes of k-points, the list's energies can be several meV off.", "Spins are opposed in all of the Cu–Cu pairs at 5.65 Å and in all at 6.34 Å. The spins form alternating (001) layers, 4.2 Å apart.", "This is the lowest state found from seven collinear starts. The list's distances and energies, per Cu, are from rougher runs with fewer k-points, on the structure relaxed from parallel spins. With the full k-points, and relaxed only where that promised a gain, this state lies 5.8 meV per Cu below parallel spins. Relaxing this order promised next to no gain, so its structure is the one to which the parallel start relaxed. The list leaves out further states, from 0.0 up.", "The electrons with a U may settle in several states, and this is the lowest that a search found in this cell."]}}